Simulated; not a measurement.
{"film": "Rh", "face": "Rh(111)", "precursor": "Rh(MeCp)(chd)", "co_reactants": ["CH3CH(CH3)OH"], "abbreviations": {"MeCpH": "1-methylcyclopentadiene, C6H8", "MeCp": "methylcyclopentadienyl, C6H7", "chd": "1,3-cyclohexadiene, C6H8", "C6H6": "benzene, C6H6"}, "about": "A calculated cycle of thermal atomic layer deposition (ALD), in growth on one face of the film itself, so it says nothing of nucleation on another material. Its values are calculated, and use a measurement only where they say so. The precursor and the process may never have been tried, and volatility wasn't calculated. * marks an adsorbed species, (g) a gas and (s) a solid. Formulas show which atoms are joined, and no multiple bonds.", "caveat": "In rev-vdW-DF2's tests of this slab with Cl, CO and an adatom, a finer k-mesh than the energies' moved an energy of adsorption by up to 0.01 eV (0.6%), a wider cell (where the site was the same) by 0.04 eV (2.1%), and more held layers by 0.06 eV (3.0%), where the percentages are of those energies' mean size. The clean slab has no moment in rev-vdW-DF2, but r²SCAN+rVV10 has a magnetic state that is 3 meV an atom lower, which isn't used.", "series": ["Thermal ALD on Rh(111) with CH3CH(CH3)OH, in which the metal's precursor changes", "Thermal ALD on Rh(111) from Rh(MeCp)(chd), in which the co-reactant changes", "Thermal ALD from Rh(MeCp)(chd) and CH3CH(CH3)OH, in which the film or its face changes"], "conditions": "Rh(MeCp)(chd) at 10 Pa for 2 s, then CH3CH(CH3)OH at 100 Pa for 10 s, each followed by 5 s in vacuum.", "method": {"slab": "The slab was cut from the crystal at rev-vdW-DF2's lattice (a = 3.811 Å), and is 6.6 Å thick, with its lowest 50% of atoms held.", "dft": "Plane-wave PAW DFT in our DFT code. Each adsorbed fragment and each step was calculated alone on a slab about 11 to 14 Å wide. Learned potentials proposed poses and paths, and rev-vdW-DF2 gave the structures and the adsorbates' harmonic vibrations. r²SCAN+rVV10, optB88-vdW and RPBE are single points on those. optB88-vdW is close kin to rev-vdW-DF2, so their agreement shows little. RPBE has no dispersion, and can leave a molecule unbound on those structures, which acts as a false barrier to its landing, so its kinetics means little for bulky precursors. r²SCAN+rVV10 would make this slab a magnet, so for states with a moment it ran without spin, and rev-vdW-DF2's change with spin was added. ", "network": "The steps were listed by rule: the loss of each ligand, the scissions of small fragments, chosen transfers of H and of ligands, and the ways to volatile products. A step outside that list may be faster. A metal complex or silane that any of our cycles doses is taken only in the pose in which it lands, even where a step makes it on the face. Some have a form that is lower by 0.2 to about 2 eV, so such a step can be far too slow. A larger ligand breaks down only by the one or two routes that a rough search with the learned potential PET-MAD found easiest, and takes H in one order. That choice matters: for one Ru precursor, adding other cycles' carbon fragments cut the growth 7 to 600 times, and the precursor's own deposition thousands of times.", "rates": "Harmonic transition-state theory, on the adsorbates' own modes less a saddle's lowest, with those under 50 cm⁻¹ raised to that, and ideal gases with their full entropy. There's no tunnelling, and equivalent paths count once. Diffusion and a molecule's landing in its adsorbed state are assumed to have no barrier. An atom joins or leaves a solid, with no barrier, as a bare adatom. On a flat face a lone one usually lies well above the solid, so the last ligand may leave more easily at a real step or island. A metal atom can also do so with one of the face's O, as at a kink, and in a further run with one halogen. Either can give etching, which may or may not be real. Where DFT's layers of a compound film's own elements, or of Al or Zn, gather into islands, atoms also pass straight between those and the solids, which can speed etching as well as growth, though a step's values are a lone adatom's. Other atoms first have to leave theirs.", "simulation": "Our own mean-field rate equations, with 15 sites a nm² and nothing fitted to measurements, ran from the clean face for up to 100 cycles. Residues can go on building up for thousands, so even a growth that isn't marked as still changing may later fall, or stop. By-products never return, one with a metal, Si or B but no C or H leaves no faster than its vapour pressure in that functional allows (where it isn't also a reactant, and the calculated solids and 100 Pa of O2 can make it up; RPBE's is often many powers of ten above the others', and can give false etching), and the face keeps its structure. In a cycle, residues stay on top and block the face, and a solid that their chemical potentials favour is only noted. The precursor was also run by itself, on the steps that all its cycles on this face share, and once more with its metal's carbides, nitrides, oxides and phosphides free to grow and one atomic layer of the film within reach. Any carbon of its own can also become graphite, with no barrier, in a third such run, and in no other. In those three its own O, and its N except on a nitride, are crowded as its other fragments are. No other solid has a surface of its own, so the model can miss the growth of an oxide that ends a real window. The cycles ended sooner only where they repeated exactly, or were very slow to integrate. Any others are marked as still changing if their deposit varied by over 5% plus 0.005 atoms a nm² in the last 30, unless they swing. A swing's mean can depend on the time steps. Bare foreign adatoms that are under 1e-20 a site name no solid, unless the face also holds islands of them, or bare carbon chains.", "crowding": "A fragment's binding weakens as in DFT's layers of it, or of one with the same two or more atoms other than H, and steeply beyond the densest, which a small cell can make too sharp for a large ligand. Any other, and NH3, is raised by the layer's spreading pressure times its van der Waals footprint, and if it's volatile by at most its binding. Any attraction in DFT's layers is left out, unless single atoms gather into islands. A gas with a calculated vapour pressure counts as volatile above 1e-4 Pa, a sharp switch that can itself start or stop the growth. Only this cycle's own layers lend their curves, so another cycle on this face may crowd the same fragment differently. A molecule that may lie on top of the layer takes almost no room, so one that evaporates slowly can pile up past a layer. A metal complex's saddle is raised as its reactants are, and any other by the mean of its two sides. There are no hydrogen bonds between unlike species, so NH3 and H2O are hindered too much. In 5678 of our rev-vdW-DF2 calculations of a fragment or a saddle in a layer of another, made after this rule was chosen, the mean rise was 0.52 eV, and 0.80 eV by this rule, whose mean error was 0.50 eV (77% of the rises' mean size). 40% of those layers were of O, CO, Cl or F, and 75% on pure metals. A full layer can jam, since a step's products need their whole size in it, which can give a false lack of growth. Growth can be very sensitive to those sizes: making one residue 7% smaller cut one cycle's a hundredfold, and giving fragments that differ only in H their own sizes, in place of one, moved some onsets by over 200 K, in several functionals alike. The model also assumes that H crowds only H, that bare metal atoms crowd only each other, that a co-reactant's own O, N, halogen, Si, B, Al or Zn species crowd only each other (but for O beside a halide or oxide precursor), and that all the rest crowd each other. In DFT's layers those groups do crowd each other. The assumption stands in for a real layer's defects and for reactions on top of it, so the groups' amounts can add up to more than a real face holds. One further run has a single group. Where a layer was calculated in two cells, and its lone fragment binds more strongly in the wider one than in the narrower, that gain is left out, as is any smaller repulsion."}, "checks_against_measurements": ["This model missed our pass mark against published processes (70% of each outcome right, and temperatures within 50 K, better than guessing their median and 75% in order). So did an earlier version, whose cases guided its changes. It ran at its own doses, on flat faces, and is fitted to no case, but wasn't built blind to any. Growth counted, self-limited or not, at any temperature that the paper tried, unless one foreign solid stayed favoured. The figures are rev-vdW-DF2's. Its new cases are too few for a pass. Of 6 processes that grew the metal, it grew it in 3, but all of those are just old cases with one more dose. In 6 that grew an oxide or a nitride, it grew no metal, but nothing else either. For 7 precursors, its temperatures of decomposition were a mean 219 K from the published ones (42% of the absolute temperature; +162 K with its sign), or 120 K (23%; +40 K) if their carbon can become graphite, against 85 K for guessing their median. Many of the published ones are only upper bounds, and one is disputed. On the old cases, which are no test of the changes, it grew the metal in 19 of the 24 that did (RPBE in 4, and rev-vdW-DF2 in 2 if every adsorbate crowds every other), and wrongly in 3 of the 11 that didn't. It was off by 78 K (16%; +58 K) in 18 lowest reported temperatures of growth, against 47 K for guessing, and by 267 K (50%; +255 K) in 8 of decomposition, or 126 K (24%; +37 K) with graphite, against 86 K. Temperatures outside 50 to 650 °C count as those ends, and without graphite 9 of the 15 precursors didn't decompose below 650 °C. Most of the processes that grew the metal burn the ligands of Ru, Rh or Ir, and none confirms the model's growth from a chloride, or of a silicide or an aluminide.", "Against the tabulated enthalpies of 26 whole reactions of 12 precursors (halides, carbonyls and RuO₄), for each molecule of precursor, the mean absolute error was 1.57 eV (47% of the mean size) in rev-vdW-DF2, 1.59 (47%) in r²SCAN+rVV10, 1.94 (57%) in optB88-vdW and 1.76 (52%) in RPBE. Every one was too far uphill in every method, so the methods' spread doesn't show this error. VASP repeated three of them in all but RPBE, and was a further 0.05 to 0.36 eV uphill (2% to 13% of the error). In rev-vdW-DF2, 93 differences between them of over 0.3 eV (5.1 on average) were 15% off, and 95% had the right sign. So rev-vdW-DF2 missed our pass mark (0.5 eV and 15%). For 3 that burn two precursors' ligands, the mean absolute error was 5.53 eV (8.9% of the mean size) in rev-vdW-DF2, 4.46 (7.1%) in r²SCAN+rVV10, 5.67 (9.1%) in optB88-vdW and 4.88 (7.8%) in RPBE. So rev-vdW-DF2 missed our pass mark (the same).", "Against 15 barriers of small molecules on Ru, Rh, Ir and NiAl, derived from measurements (three are those of functionals that match molecular beams, one of them RPBE), the mean absolute error was 0.41 eV (46% of the mean size) in rev-vdW-DF2, 0.50 (55%) in r²SCAN+rVV10, 0.35 (39%) in optB88-vdW and 0.16 (18%) in RPBE. On average rev-vdW-DF2 put the 7 from the gas 0.56 eV (77%) too low, the 5 splittings on the surface 0.29 eV (31%) too low and the 3 recombinations 0.28 eV (22%) too high. In rev-vdW-DF2, 29 differences between them of over 0.2 eV (0.87 on average) were 58% off, and 86% had the right sign. So rev-vdW-DF2 missed our pass mark (0.2 eV and 25%, with differences under 50% off and 85% right in sign). RPBE met it. Trends between faces are barely tested. No measured case had a halogen, a precursor or a large ligand, or was on Mo or a silicide.", "Against 9 binding energies of H, O and small molecules on Ru, Rh and Ir, derived from measurements, the mean absolute error was 0.33 eV (29% of the mean size) in rev-vdW-DF2, 0.49 (43%) in r²SCAN+rVV10, 0.33 (29%) in optB88-vdW and 0.29 (25%) in RPBE. In rev-vdW-DF2, all of them were too strong. RPBE's error is mostly that of NH₃ and two alkanes, which it binds too weakly or not at all. In rev-vdW-DF2, 7 differences between them of over 0.2 eV (0.61 on average) were 25% off, and 100% had the right sign. So rev-vdW-DF2 missed our pass mark (0.2 eV and 25%, with differences under 50% off and 85% right in sign). Trends between faces are barely tested. No measured case had a halogen, a precursor or a large ligand, or was on Mo or a compound."], "this_network": {"fragments": 95, "steps": {"with a saddle": 126, "with no saddle on their lowest proposed path": 1, "with an estimated top": 1}, "layers": 12}, "how_steps_are_given": "Each functional's list is the reaction energy and the barrier (electronic, in eV), and log10 of the rate constant per second at 200, 300 and 400 °C. All are for the bare face, and count from reactants that lie apart, so crowding changes them. A rate is the constant times each reactant's coverage, and a landing's is for one site at its dose's pressure. The bonds and the prefactor are rev-vdW-DF2's, and the prefactor goes with the electronic barrier at 300 °C. The lists of fastest steps rank only scissions, chosen transfers and desorption, and not additions or most other reverse steps, which may be faster.", "cycle": {"simulation": "rev-vdW-DF2's at 625 °C", "outcome": "self-limited growth, with solid C favoured", "its mean cycle's balance for each Rh atom, to two figures, without traces but with side reactions, which an endless supply of gas can make huge": "Rh(MeCp)(chd)(g) + 0.67 CH3CH(CH3)OH(g) → Rh(s) + 0.3 chd(g) + 0.48 cyclo[C(CH2)CHCHCHCH](g) + 0.7 C6H6(g) + 0.2 CH3C(CH2)OH(g) + 0.4 CH3C(CH3)O(g) + 0.074 CH2CO(g) + 1.6 C2H2(g) + 2 H2(g)", "route": "One closed route along that cycle's net flows, for one unit of Rh. Others run beside it, so its net reaction needn't be the balance. On balance this route takes up no CH3CH(CH3)OH.", "net": {"reaction": "Rh(MeCp)(chd)(g) → Rh(s) + chd(g) + cyclo[C(CH2)CHCHCHCH](g) + 1/2 H2(g)", "electronic energy, and free energy at 200, 300 and 400 °C with each gas at 1 bar, in eV": {"rev-vdW-DF2": [1.31, -0.01, -0.25, -0.49], "r²SCAN+rVV10": [1.55, 0.23, -0.01, -0.24], "optB88-vdW": [1.17, -0.15, -0.39, -0.62], "RPBE": [1.11, -0.22, -0.46, -0.69]}, "agreement": "The functionals agree on the sign at 300 °C, where they differ by up to 0.45 eV, or 162% of its mean size.", "by_other_methods": {"about": "Enthalpy at 298 K, partly from measurement. The gases and the solid's free atoms are in each method, in Gaussians, with rev-vdW-DF2's vibrations. The atoms condense by their elements' measured enthalpies of sublimation (CRC Handbook, 2000), and a compound forms from its elements in rev-vdW-DF2. It has no spin–orbit coupling, whose lowering of a heavy atom would put deposition further downhill. No rate or simulation uses it. Against the tabulated enthalpies of 12 reductions of gaseous halides and oxides by H₂, the mean absolute error was 0.46 eV (20% of the mean size) in ωB97M-V, 0.55 (23%) in ωB97M(2) and 0.35 (15%) in CCSD(T). So ωB97M-V missed our pass mark (0.5 eV and 15%). On the 26 reactions by which the slabs' methods were checked, the mean absolute error was 0.72 eV (21% of the mean size) in ωB97M-V, 0.85 (25%) in ωB97M(2) and 0.32 (9.4%) in CCSD(T). On the 3 that burn ligands, the mean absolute error was 1.68 eV (2.7% of the mean size) in ωB97M-V, 1.68 (2.7%) in ωB97M(2) and 0.32 (2.1%) in CCSD(T) (on the 1 that gave a value). No scored case had Rh or Ir.", "enthalpy_at_25_°C_eV": {"CCSD(T)": 1.3, "ωB97M-V": 0.86, "ωB97M(2)": 1.64}}}, "doses": [{"dose": "Rh(MeCp)(chd)", "sum": "Rh(MeCp)(chd)(g) → Rh(s) + chd(g) + cyclo[C(CH2)CHCHCHCH](g) + 1/2 H2(g)", "steps": [{"step": "Rh(MeCp)(chd)(g) → Rh(MeCp)(chd)*", "rev-vdW-DF2": [-1.35, 0.0, 3.7, 3.7, 3.6], "r²SCAN+rVV10": [-1.73, 0.0, 3.7, 3.7, 3.6], "optB88-vdW": [-1.36, 0.0, 3.7, 3.7, 3.6], "RPBE": [0.51, 0.51, -6.1, -5.1, -4.3]}, {"step": "Rh(MeCp)(chd)* → Rh(cyclo[C(CH2)CHCHCHCH])(chd)* + H*", "rev-vdW-DF2": [-2.24, 0.35, 10.3, 10.7, 11.1], "r²SCAN+rVV10": [-2.54, 0.31, 10.7, 11.1, 11.4], "optB88-vdW": [-2.16, 0.45, 9.2, 9.9, 10.3], "RPBE": [-1.04, 0.53, 8.4, 9.1, 9.7], "bonds_at_the_saddle": "C–H 1.43 Å", "log10_prefactor": 13.8}, {"step": "Rh(cyclo[C(CH2)CHCHCHCH])(chd)* → Rh(chd)* + cyclo[C(CH2)CHCHCHCH]*", "note": "Its lowest proposed path had no saddle. Any further barrier is the height of a pose on that path over the lowest one.", "rev-vdW-DF2": [-0.29, 0.21, 10.7, 11.1, 11.3], "r²SCAN+rVV10": [-0.23, 0.2, 10.8, 11.1, 11.4], "optB88-vdW": [-0.29, 0.21, 10.7, 11.1, 11.3], "RPBE": [-0.85, 0.18, 11.0, 11.3, 11.6], "log10_prefactor": 12.9}, {"step": "Rh(chd)* → Rh* + chd*", "note": "Its top is the highest of several saddles.", "rev-vdW-DF2": [0.13, 0.7, 5.6, 6.8, 7.6], "r²SCAN+rVV10": [0.04, 0.73, 5.3, 6.5, 7.4], "optB88-vdW": [0.18, 0.67, 5.9, 7.1, 7.9], "RPBE": [0.85, 1.0, 2.4, 4.2, 5.4], "bonds_at_the_saddle": "Rh–C 2.09 Å", "log10_prefactor": 13.0}, {"step": "chd* → chd(g)", "rev-vdW-DF2": [2.4, 2.4, -7.2, -2.7, 0.4], "r²SCAN+rVV10": [2.81, 2.81, -11.5, -6.3, -2.7], "optB88-vdW": [2.3, 2.3, -6.1, -1.9, 1.1], "RPBE": [0.7, 0.7, 11.0, 12.2, 13.1], "log10_prefactor": 18.4}, {"step": "cyclo[C(CH2)CHCHCHCH]* → cyclo[C(CH2)CHCHCHCH](g)", "rev-vdW-DF2": [3.69, 3.69, -20.3, -13.5, -8.8], "r²SCAN+rVV10": [4.2, 4.2, -25.7, -18.0, -12.6], "optB88-vdW": [3.53, 3.53, -18.6, -12.1, -7.6], "RPBE": [1.92, 1.92, -1.5, 2.0, 4.4], "log10_prefactor": 18.9}, {"step": "2 H* → H2*, with no saddle by assumption", "times": "1/2", "note": "Many starts of H2* fell apart as they relaxed on the learned potential PET-MAD, so the simulation lets it split and rejoin with no saddle, beside any path that has one. DFT didn't test that.", "reaction_energy_eV": {"rev-vdW-DF2": 0.57, "r²SCAN+rVV10": 0.62, "optB88-vdW": 0.53, "RPBE": 0.53}}, {"step": "H2* → H2(g)", "times": "1/2", "rev-vdW-DF2": [0.47, 0.47, 9.4, 10.2, 10.7], "r²SCAN+rVV10": [0.65, 0.65, 7.4, 8.6, 9.3], "optB88-vdW": [0.39, 0.39, 10.3, 10.9, 11.3], "RPBE": [0.22, 0.22, 12.0, 12.3, 12.6], "log10_prefactor": 14.3}, {"step": "Rh* → Rh(s)", "reaction_energy_eV": {"rev-vdW-DF2": -1.55, "r²SCAN+rVV10": -1.62, "optB88-vdW": -1.47, "RPBE": -1.36}}]}]}, "competing_reactions": {"fastest_steps_of_each_reactant_and_ligand": {"Rh(MeCp)(chd)*": [{"step": "Rh(MeCp)(chd)* → Rh(cyclo[C(CH2)CHCHCHCH])(chd)* + H*", "values": "as above"}, {"step": "Rh(MeCp)(chd)* → Rh(chd)* + (MeCp)*", "note": "Its top isn't a converged saddle, but is held where a learned potential's was.", "rev-vdW-DF2": [-2.11, 0.34, 8.5, 9.1, 9.5], "r²SCAN+rVV10": [-2.26, 0.36, 8.3, 8.9, 9.4], "optB88-vdW": [-2.11, 0.34, 8.5, 9.1, 9.6], "RPBE": [-1.68, 0.43, 7.6, 8.4, 8.9], "log10_prefactor": 12.1}, {"step": "Rh(MeCp)(chd)* → Rh(cyclo[CH2CHCHCHCHCH])(MeCp)* + H*", "rev-vdW-DF2": [-2.38, 0.72, 6.3, 7.4, 8.2], "r²SCAN+rVV10": [-2.69, 0.77, 5.7, 7.0, 7.8], "optB88-vdW": [-2.24, 0.74, 6.1, 7.3, 8.1], "RPBE": [-0.91, 0.61, 7.5, 8.4, 9.1], "bonds_at_the_saddle": "C–H 1.48 Å", "log10_prefactor": 13.8}, {"step": "Rh(MeCp)(chd)* → Rh(MeCp)(chd)(g)", "rev-vdW-DF2": [1.35, 1.35, 3.0, 5.4, 7.1], "r²SCAN+rVV10": [1.73, 1.73, -1.1, 2.1, 4.3], "optB88-vdW": [1.36, 1.36, 2.8, 5.3, 7.0], "RPBE": [-0.51, 0.0, 13.0, 13.1, 13.1], "log10_prefactor": 17.3}], "CH3CH(CH3)OH*": [{"step": "CH3CH(CH3)OH* → CH3CH(CH3)OH(g)", "rev-vdW-DF2": [0.83, 0.83, 8.3, 9.7, 10.6], "r²SCAN+rVV10": [1.03, 1.03, 6.1, 7.9, 9.1], "optB88-vdW": [0.9, 0.9, 7.6, 9.1, 10.1], "RPBE": [-0.06, 0.0, 13.0, 13.1, 13.1], "log10_prefactor": 17.0}, {"step": "CH3CH(CH3)OH* → CH3CH(CH3)O* + H*", "rev-vdW-DF2": [-0.29, 0.79, 6.6, 7.7, 8.5], "r²SCAN+rVV10": [-0.42, 0.83, 6.2, 7.4, 8.2], "optB88-vdW": [-0.26, 0.84, 6.2, 7.3, 8.1], "RPBE": [0.01, 0.97, 4.8, 6.2, 7.2], "bonds_at_the_saddle": "O–H 1.54 Å", "log10_prefactor": 14.7}, {"step": "CH3CH(CH3)OH* → CH3CH(CH2)OH* + H*", "rev-vdW-DF2": [0.0, 0.68, 6.4, 7.4, 8.1], "r²SCAN+rVV10": [-0.11, 0.63, 6.9, 7.8, 8.5], "optB88-vdW": [0.08, 0.78, 5.2, 6.4, 7.3], "RPBE": [0.27, 0.92, 3.8, 5.2, 6.3], "bonds_at_the_saddle": "C–H 1.49 Å", "log10_prefactor": 13.3}], "(MeCp)*": [{"step": "(MeCp)* → cyclo[C(CH2)CHCHCHCH]* + H*", "rev-vdW-DF2": [-0.42, 0.38, 10.3, 10.8, 11.2], "r²SCAN+rVV10": [-0.51, 0.34, 10.8, 11.2, 11.5], "optB88-vdW": [-0.34, 0.47, 9.3, 10.0, 10.5], "RPBE": [-0.21, 0.56, 8.4, 9.3, 9.8], "bonds_at_the_saddle": "C–H 1.42 Å", "log10_prefactor": 14.1}], "chd*": [{"step": "chd* → cyclo[CH2CHCHCHCHCH]* + H*", "rev-vdW-DF2": [-0.62, 0.29, 10.2, 10.7, 11.1], "r²SCAN+rVV10": [-0.73, 0.28, 10.3, 10.8, 11.1], "optB88-vdW": [-0.52, 0.32, 9.9, 10.4, 10.8], "RPBE": [-0.45, 0.31, 10.0, 10.5, 10.9], "bonds_at_the_saddle": "C–H 1.14 Å", "log10_prefactor": 13.3}, {"step": "chd* → chd(g)", "values": "as above"}]}, "the_precursor_alone": {"about": "One dose and purge of the precursor on the clean face at 400 °C, in rev-vdW-DF2's simulation.", "gases_given_off_less_taken_up_per_nm2": {"H2(g)": 6.8, "Rh(MeCp)(chd)(g)": -1.7, "C6H6(g)": 0.38, "chd(g)": 0.0058}, "left_on_each_nm2": {"CCHCHC*": 2.4, "CCHCHCHC*": 1.7}, "one_of_its_routes": "Rh(MeCp)(chd)(g) → Rh(s) + C6H6(g) + CCHCHCHC* + 1/4 CCHCHC* + 11/4 H2(g)", "steps": [{"step": "Rh(MeCp)(chd)(g) → Rh(MeCp)(chd)*", "values": "as above"}, {"step": "Rh(MeCp)(chd)* → Rh(cyclo[C(CH2)CHCHCHCH])(chd)* + H*", "values": "as above"}, {"step": "Rh(cyclo[C(CH2)CHCHCHCH])(chd)* → Rh(chd)* + cyclo[C(CH2)CHCHCHCH]*", "values": "as above"}, {"step": "Rh(chd)* → Rh(cyclo[CH2CHCHCHCHCH])* + H*", "rev-vdW-DF2": [-0.45, 0.58, 6.8, 7.7, 8.3], "r²SCAN+rVV10": [-0.64, 0.51, 7.5, 8.3, 8.8], "optB88-vdW": [-0.33, 0.63, 6.2, 7.2, 7.9], "RPBE": [0.3, 1.04, 1.8, 3.5, 4.8], "bonds_at_the_saddle": "C–H 1.18 Å", "log10_prefactor": 12.7}, {"step": "Rh(cyclo[CH2CHCHCHCHCH])* → Rh* + cyclo[CH2CHCHCHCHCH]*", "note": "Its top is the highest of several saddles.", "rev-vdW-DF2": [-0.04, 0.8, 4.4, 5.8, 6.9], "r²SCAN+rVV10": [-0.05, 0.88, 3.5, 5.1, 6.2], "optB88-vdW": [-0.01, 0.79, 4.4, 5.9, 6.9], "RPBE": [0.1, 0.73, 5.1, 6.4, 7.3], "bonds_at_the_saddle": "Rh–C 2.10 Å", "log10_prefactor": 12.8}, {"step": "cyclo[CH2CHCHCHCHCH]* → C6H6* + H*", "rev-vdW-DF2": [-0.6, 0.34, 10.4, 10.8, 11.2], "r²SCAN+rVV10": [-0.66, 0.33, 10.4, 10.9, 11.2], "optB88-vdW": [-0.53, 0.43, 9.5, 10.1, 10.5], "RPBE": [-0.47, 0.44, 9.3, 10.0, 10.4], "bonds_at_the_saddle": "C–H 1.51 Å", "log10_prefactor": 13.8}, {"step": "cyclo[C(CH2)CHCHCHCH]* → cyclo[C(CH)CHCHCHCH]* + H*", "rev-vdW-DF2": [0.47, 0.96, 4.2, 5.7, 6.8], "r²SCAN+rVV10": [0.44, 0.96, 4.2, 5.7, 6.8], "optB88-vdW": [0.59, 1.08, 2.9, 4.7, 5.9], "RPBE": [0.59, 1.08, 2.9, 4.7, 5.9], "bonds_at_the_saddle": "C–H 1.65 Å", "log10_prefactor": 14.2}, {"step": "C6H6* → C6H6(g)", "rev-vdW-DF2": [2.39, 2.39, -7.8, -3.4, -0.4], "r²SCAN+rVV10": [2.81, 2.81, -12.3, -7.1, -3.5], "optB88-vdW": [2.21, 2.21, -5.9, -1.8, 1.0], "RPBE": [0.61, 0.61, 11.1, 12.2, 13.0], "log10_prefactor": 17.6}, {"step": "cyclo[C(CH)CHCHCHCH]* → cyclo[C(C)CHCHCHCH]* + H*", "rev-vdW-DF2": [-0.03, 0.57, 8.2, 9.1, 9.7], "r²SCAN+rVV10": [-0.13, 0.51, 8.8, 9.6, 10.1], "optB88-vdW": [0.06, 0.65, 7.3, 8.4, 9.1], "RPBE": [0.05, 0.63, 7.5, 8.5, 9.2], "bonds_at_the_saddle": "C–H 1.58 Å", "log10_prefactor": 14.1}, {"step": "cyclo[C(C)CHCHCHCH]* → cyclo[C(C)CCHCHCH]* + H*", "rev-vdW-DF2": [0.6, 1.14, 3.0, 4.9, 6.2], "r²SCAN+rVV10": [0.61, 1.19, 2.4, 4.4, 5.8], "optB88-vdW": [0.59, 1.13, 3.1, 5.0, 6.3], "RPBE": [0.45, 1.01, 4.3, 6.0, 7.2], "bonds_at_the_saddle": "C–H 1.63 Å", "log10_prefactor": 14.9}, {"step": "cyclo[C(C)CCHCHCH]* → CCHCHCHCC*", "rev-vdW-DF2": [-0.41, 0.73, 6.2, 7.6, 8.5], "r²SCAN+rVV10": [-0.42, 0.79, 5.5, 7.0, 8.0], "optB88-vdW": [-0.47, 0.71, 6.4, 7.7, 8.6], "RPBE": [-0.63, 0.57, 7.9, 9.0, 9.7], "bonds_at_the_saddle": "C–C 1.94 Å", "log10_prefactor": 13.9}, {"step": "CCHCHCHCC* → CCHCHCHC* + C*", "rev-vdW-DF2": [-0.44, 0.83, 4.7, 6.1, 7.1], "r²SCAN+rVV10": [-0.67, 0.8, 4.9, 6.3, 7.3], "optB88-vdW": [-0.29, 0.92, 3.7, 5.3, 6.4], "RPBE": [-0.06, 0.98, 3.0, 4.7, 6.0], "bonds_at_the_saddle": "C–C 1.97 Å", "log10_prefactor": 13.4}, {"step": "C* + H* → CH*", "times": "1/2", "rev-vdW-DF2": [-0.28, 0.74, 5.5, 6.9, 7.8], "r²SCAN+rVV10": [-0.17, 0.82, 4.7, 6.2, 7.3], "optB88-vdW": [-0.35, 0.74, 5.5, 6.9, 7.9], "RPBE": [-0.37, 0.73, 5.6, 7.0, 8.0], "bonds_at_the_saddle": "C–H 1.61 Å", "log10_prefactor": 13.4}, {"step": "CH* + C* → CHC*", "times": "1/4", "rev-vdW-DF2": [0.45, 1.33, -1.1, 1.3, 3.1], "r²SCAN+rVV10": [0.57, 1.42, -2.1, 0.5, 2.4], "optB88-vdW": [0.45, 1.31, -1.0, 1.5, 3.2], "RPBE": [0.42, 1.3, -0.8, 1.6, 3.3], "bonds_at_the_saddle": "C–C 2.29 Å", "log10_prefactor": 13.0}, {"step": "CHC* + CH* → CHCHC*", "times": "1/4", "rev-vdW-DF2": [0.07, 1.21, 0.1, 2.3, 3.9], "r²SCAN+rVV10": [0.16, 1.35, -1.4, 1.2, 2.9], "optB88-vdW": [0.0, 1.17, 0.5, 2.7, 4.2], "RPBE": [0.01, 1.19, 0.3, 2.5, 4.1], "bonds_at_the_saddle": "C–C 2.00 Å", "log10_prefactor": 13.0}, {"step": "CHCHC* + C* → CCHCHC*", "times": "1/4", "rev-vdW-DF2": [-0.54, 0.99, 2.3, 4.2, 5.5], "r²SCAN+rVV10": [-0.39, 1.15, 0.7, 2.8, 4.3], "optB88-vdW": [-0.56, 1.0, 2.2, 4.1, 5.4], "RPBE": [-0.59, 0.99, 2.4, 4.2, 5.5], "bonds_at_the_saddle": "C–C 2.08 Å", "log10_prefactor": 12.9}, {"step": "2 H* → H2*, with no saddle by assumption", "times": "11/4", "values": "as above"}, {"step": "H2* → H2(g)", "times": "11/4", "values": "as above"}, {"step": "Rh* → Rh(s)", "values": "as above"}]}, "by_thermodynamics": {"about": "Each reactant's most favourable overall reaction by itself or with the film, whatever its rate, among the calculated solids and this network's gases, by rev-vdW-DF2's free energy at 300 °C.", "Rh(MeCp)(chd)": {"reaction": "Rh(MeCp)(chd)(g) → Rh(s) + 33/4 C(s) + 15/4 CH4(g)", "electronic energy, and free energy at 200, 300 and 400 °C with each gas at 1 bar, in eV": {"rev-vdW-DF2": [-4.95, -6.7, -7.03, -7.34], "r²SCAN+rVV10": [-5.11, -6.86, -7.19, -7.49], "optB88-vdW": [-5.15, -6.9, -7.22, -7.53], "RPBE": [-4.02, -5.77, -6.1, -6.41]}, "agreement": "The functionals agree on the sign at 300 °C, where they differ by up to 1.12 eV, or 16% of its mean size."}, "CH3CH(CH3)OH": {"reaction": "CH3CH(CH3)OH(g) → 1/2 C(s) + 1/2 CO2(g) + 2 CH4(g)", "electronic energy, and free energy at 200, 300 and 400 °C with each gas at 1 bar, in eV": {"rev-vdW-DF2": [-0.65, -1.7, -1.89, -2.07], "r²SCAN+rVV10": [-0.63, -1.68, -1.87, -2.05], "optB88-vdW": [-0.7, -1.75, -1.94, -2.12], "RPBE": [-0.94, -1.99, -2.18, -2.36]}, "agreement": "The functionals agree on the sign at 300 °C, where they differ by up to 0.31 eV, or 16% of its mean size."}}, "decomposition_in_the_gas": {"method": "Single points in Gaussian bases in our DFT code, on PBE0-D3(BJ) structures, for the single steps that a search with the learned potential OrbMol-v2 found likeliest. Saddles have transition-state theory's rates, and bonds that break without one a ceiling, from rejoining at every collision. The rates are for 10 Pa of the vapour in 100 Pa of N2, and are forward ones alone, so less is lost where the products rejoin. Surfaces, chains and routes of several steps aren't counted, and can be far faster. Against 5 measured rates of silanes' and aluminium alkyls' eliminations at high pressure, the rates were off by a mean factor of 18.1 in ωB97M-V, 19.8 in PBE0-D3(BJ) and 86.0 in r²SCAN-D4. As free-energy barriers, in ωB97M-V, 8 differences between them of over 0.2 eV (0.68 on average) were 29% off, and 100% had the right sign. So ωB97M-V missed our pass mark (tenfold, with differences under 50% off and 85% right in sign). No transition metal's rate was checked, nor the slowing at low pressure. These rates aren't in the simulation.", "Rh(MeCp)(chd)": {"fastest_at_400_°C": "Rh(MeCp)(chd) → Rh(MeCp) + chd", "doubts": ["A cyclic diene can pass its hydrogens to the metal and on to another ligand, or lose them as H2, in several steps, which the total lacks.", "Some of these results are doubtful; see the notes after them."], "log10 of a ceiling on the calculated channels' forward rate per second at 200, 300 and 400 °C": {"ωB97M-V": [-13.5, -7.5, -3.3], "PBE0-D3(BJ)": [-15.7, -9.3, -4.8], "r²SCAN-D4": [-18.0, -11.2, -6.4], "ωB97M(2)": [-20.7, -13.4, -8.3], "CCSD(T)": [-19.2, -12.2, -7.3]}, "notes_on_the_results": {"doubts": ["The fastest channel, Rh(MeCp)(chd) → Rh(MeCp) + chd, needs a change of spin, so its real rate may be lower by many powers of ten.", "ωB97M-V's energy of Rh(MeCp)(chd) → Rh(MeCp) + chd is 52 kJ/mol below CCSD(T)'s 373 (both electronic), so the main value is unsure."]}}, "CH3CH(CH3)OH": {"fastest_at_400_°C": "CH3CH(CH3)OH → CH3CHCH2 + H2O", "log10 of the calculated channels' forward rate per second at 200, 300 and 400 °C": {"ωB97M-V": [-16.1, -10.9, -7.3], "PBE0-D3(BJ)": [-15.7, -10.5, -6.9], "r²SCAN-D4": [-14.0, -9.2, -5.6], "ωB97M(2)": [-16.6, -11.3, -7.6], "CCSD(T)": [-16.9, -11.6, -7.8]}}}}, "simulated_growth": {"about": "Simulated every 25 °C. Growth is the metal's atoms a nm² in the last cycle, and counts from 0.15. It's unlimited, as in chemical vapour deposition, if it's over 30 or if a dose of the precursor by itself still deposits over a quarter as much after 200 to 1,900 s of it, on the shared steps, which lack any traps or routes that this cycle's add. That deposit may then still be changing, by tenfold or more. What one reactant deposits otherwise is named at about that share, and etching is a net loss of the metal. Such rates assume an endless supply of gas. Self-limited growth needn't be saturated, since the cycle may clear the residues that stop a reactant by itself. A window is where growth is self-limited, the metal's share of the deposit is within 9 at.% of the film's, the precursor doesn't go on depositing with its residues, and no foreign solid is named. One is named only if it's favoured at the end of every dose (in unlimited growth, of the precursor's), among the elements and the incomplete set of compounds, nearly all binary, that were calculated. The face also has to hold over one atom a nm² of each of its foreign elements, even if only in whole ligands, so a solid may be favoured within a window too. Of several, the one that gains most for each of its atoms is named, though another may be more stable. Where the cycles swing, and no solid passes that test in all of them, one that passes it in over half of them is named. Wherever growth passed those tests as self-limited, up to five cycles were also run with the precursor's dose 100 times as long, and likewise with that of any co-reactant with Al or Zn. The precursor's part of a deposit is its metal, and that co-reactant's is all the rest. Unless that part was then under 4.5 atoms a nm², or under 7.5 times the usual growth, whole runs followed with the dose 10 and 100 times as long, and one that swings gives its mean. A rise from one length to the next is steep if each usual dose's length adds over 0.15 atoms a nm², and over a quarter of the usual growth. Growth doesn't count as self-limited where that part passes 45 atoms a nm² (80 for the precursor on a metal, with a co-reactant of Si or B, or with one of Al or Zn where the precursor alone deposits under 0.15) with or after a steep rise, even if it then levels off. Where the hundredfold dose gave under 45, but over 13.5 and over 22.5 times the usual growth, a dose 1,000 times as long was run too, which counts only if its own rise is steep. All those runs start from the clean face, which a longer dose can poison sooner, so a rise can be missed. The amounts are given up to 400 °C, and not for the further runs. All four functionals put every checked deposition from a halide, a carbonyl or RuO4 too far uphill, by about half of its enthalpy's mean size, so a lack of growth, or etching, may be false even where they agree.", "doubt": "The precursor's carbon has no sink in the model's main runs, so any that stays shuts the face, and limits the growth by assumption. A lack of deposition by the precursor alone, or a window's upper end, is therefore no sign that it's stable. In the other limit, if its carbon can also become graphite with no barrier, which may be too easy, the precursor alone first goes on depositing at 375 °C in rev-vdW-DF2. Only bare C atoms and chains become graphite, so any other fragments can jam the face, and delay that by over 100 K.", "rev-vdW-DF2": {"outcomes": {"50 to 600 °C": "no growth of Rh, with solid C favoured"}, "°C": [100, 150, 200, 250, 300, 350, 400], "Rh in a cycle": [0, 0, 0, 0, 0, 0, 0], "Rh from the precursor alone, with no sink for its carbon": [0, 0, 0, 0, 0, 0, 0], "Rh from the precursor alone, if its residues can form solids, and its carbon graphite, with no barrier": [0, 0, 0, 0, 0, 0, 2.4], "where_the_layer_swings_from_cycle_to_cycle_so_that_the_last_ones'_mean_is_given": "525 to 625 °C", "C left in broken ligands by its first dose": [17, 18, 19, 19, 19, 18, 18], "at_400_°C_where_the_cycles_give_no_growth": {"left_on_each_nm2": {"CCHCHC*": 2.7, "CCHCHCHC*": 1.5}}}, "r²SCAN+rVV10": {"outcomes": {"50 to 650 °C": "no growth of Rh, with solid C favoured"}, "°C": [100, 150, 200, 250, 300, 350, 400], "Rh in a cycle": [0, 0, 0, 0, 0, 0, 0], "Rh from the precursor alone, with no sink for its carbon": [0, 0, 0, 0, 0, 0, 0], "Rh from the precursor alone, if its residues can form solids, and its carbon graphite, with no barrier": [0.013, 0, 0, 0, 0, 0, 2.7], "C left in broken ligands by its first dose": [18, 18, 19, 19, 19, 19, 19], "at_400_°C_where_the_cycles_give_no_growth": {"left_on_each_nm2": {"CCHCHC*": 2.2, "CCHCHCHC*": 2.0}}}, "optB88-vdW": {"outcomes": {"50 to 550 °C": "no growth of Rh, with solid C favoured", "575 to 650 °C": "unlimited growth, with solid C favoured"}, "°C": [100, 150, 200, 250, 300, 350, 400], "Rh in a cycle": [0, 0, 0, 0, 0, 0, 0], "Rh from the precursor alone, with no sink for its carbon": [0, 0, 0, 0, 0, 0, 0], "Rh from the precursor alone, if its residues can form solids, and its carbon graphite, with no barrier": [0, 0, 0, 0, 0, 0.021, 2.7], "still_changing_in_the_last_cycle": "450 °C", "where_the_layer_swings_from_cycle_to_cycle_so_that_the_last_ones'_mean_is_given": "475 to 525 °C", "C left in broken ligands by its first dose": [16, 17, 19, 19, 19, 19, 18], "at_400_°C_where_the_cycles_give_no_growth": {"left_on_each_nm2": {"CCHCHC*": 2.5, "CCHCHCHC*": 1.6}}}, "RPBE": {"outcomes": {"50 to 650 °C": "no growth of Rh"}, "°C": [100, 150, 200, 250, 300, 350, 400], "Rh in a cycle": [0, 0, 0, 0, 0, 0, 0], "Rh from the precursor alone, with no sink for its carbon": [0, 0, 0, 0, 0, 0, 0], "Rh from the precursor alone, if its residues can form solids, and its carbon graphite, with no barrier": [0, 0, 0, 0, 0, 0, 0], "C left in broken ligands by its first dose": [0, 0, 0, 0, 0, 0, 0], "at_400_°C_where_the_cycles_give_no_growth": {"left_on_each_nm2": {}, "most_limiting_step": "Rh(MeCp)(chd)* → Rh(cyclo[C(CH2)CHCHCHCH])(chd)* + H*, in the dose and purge of Rh(MeCp)(chd). Its barrier on the bare face is 0.53 eV. Made ten times faster both ways, it raises the growth a few cycles later from 7.5e-07 to 5.6e-06, the most of 46 tried that pile up no residue. Over the last 20 of 200 more cycles the mean growth is 5.5e-06 with that haste, and 7.5e-07 without."}}, "rev-vdW-DF2, if every adsorbate crowds every other": {"50 to 625 °C": "no growth of Rh, with solid C favoured", "650 °C": "unlimited growth, with solid C favoured"}}, "one_simulated_cycle": {"about": "The mean of the last 44 of the 100 cycles, which swing, of rev-vdW-DF2's simulation at 625 °C, on each nm². Only the largest amounts are given.", "doses": [{"dose": "Rh(MeCp)(chd)", "gases_given_off_less_taken_up": {"H2(g)": 0.17, "Rh(MeCp)(chd)(g)": -0.17, "C2H2(g)": 0.12, "C6H6(g)": 0.12, "cyclo[C(CH2)CHCHCHCH](g)": 0.08, "chd(g)": 0.05}, "left_after_its_purge": {"CCHCHC*": 3.6, "C2*": 0.8, "C*": 0.18, "CCHCHCHC*": 0.065}}, {"dose": "CH3CH(CH3)OH", "gases_given_off_less_taken_up": {"H2(g)": 0.15, "C2H2(g)": 0.15, "CH3CH(CH3)OH(g)": -0.11, "CH3C(CH3)O(g)": 0.065, "CH3C(CH2)OH(g)": 0.033, "CH2CO(g)": 0.012}, "left_after_its_purge": {"CCHCHC*": 3.5, "C2*": 0.94, "C*": 0.25, "CCHCHCHC*": 0.056}}]}, "simulated_window_up_to_400_°C": {"rev-vdW-DF2": "none", "r²SCAN+rVV10": "none", "optB88-vdW": "none", "RPBE": "none", "agreement": "No functional has one.", "rev-vdW-DF2, if every adsorbate crowds every other": "none"}}